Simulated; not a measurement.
{"formula": "SrAgCuSe2", "space_group": "C2/m", "property": "electric field gradients and quadrupole couplings", "method": {"name": "r²SCAN", "program": "dft", "known_error": "In our tests on 74 crystals, 83 quadrupole couplings of various elements lay typically 10% from the measured ones, and within 25% four times in five, though small ones can be far off."}, "notes": ["The gradients are for atoms at rest. Vzz is the tensor's principal value of largest size. A coupling is the size of eQVzz/h, for the isotope's tabulated quadrupole moment Q (Stone, IAEA, INDC(NDS)-0833, 2021). A site's number counts its element's sites in the structure's order.", "The remaining notes are on the crystal's structure and ground state.", "r²SCAN puts Cu's and Ag's filled d levels too high, so such a compound's gap is typically 0.6 to 1.1 eV too narrow, and can close."], "caution": "The crystal's structure or ground state is in some doubt; see the notes after the results.", "structure": {"cell": {"a": 12.372, "b": 4.167, "c": 10.07, "beta": 118.92}, "sites": [["Ag", "4i", 0.0823, 0, 0.4239], ["Sr", "4i", 0.3226, 0, 0.8406], ["Cu", "4i", 0.4236, 0, 0.2472], ["Se", "4i", 0.0738, 0, 0.8778], ["Se", "4i", 0.3186, 0, 0.3934]], "relaxed_in": "r²SCAN", "starting_structure": "a calculated one from the Alexandria database"}, "values": {"sites": {"Ag": {"Vzz_1e21_V_per_m2": 8.01, "asymmetry": 0.23}, "Sr": {"Vzz_1e21_V_per_m2": 3.58, "asymmetry": 0.25, "isotope": "87Sr", "quadrupole_coupling_size_MHz": 26.4, "highest_NQR_line_MHz": 4.38}, "Cu": {"Vzz_1e21_V_per_m2": 7.93, "asymmetry": 0.3, "Vzz_axis": "at 83° to its shortest bond (to Se)", "isotope": "63Cu", "quadrupole_coupling_size_MHz": 42.2, "highest_NQR_line_MHz": 21.4}, "Se1": {"Vzz_1e21_V_per_m2": -13.5, "asymmetry": 0.09}, "Se2": {"Vzz_1e21_V_per_m2": 6.01, "asymmetry": 0.4}}}, "ground_state": {"method": "r²SCAN", "program": "dft", "energy_above_hull_meV_per_atom": 94, "magnetic_order": "none"}, "notes_on_the_results": {"notes": ["By Löwdin's projections, Cu's d orbitals hold 9.82 electrons, and dxy + dx²−y² − (dxz + dyz)/2 − dz² is −0.01, with z along the axis of Vzz. These counts move charge from anions to cations, so they compare only between sites with like neighbours, and to about 0.03 electron. A positive imbalance makes Vzz more positive, but uneven p orbitals, which aren't counted, often outweigh it.", "The remaining notes are on the crystal's structure and ground state.", "The crystal's relaxation moved far from the starting structure."]}, "run_times": {"this_property": ["r²SCAN single point with electric field gradients (10 atoms, 180 k-points): 18 s on 4 vCPUs (AMD EPYC).", "r²SCAN single point (10 atoms, 180 k-points): 27 s on 4 vCPUs (AMD EPYC).", "Together these used 3.0 vCPU-minutes."]}}